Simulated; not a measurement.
{"formula": "C19H16AuClN2", "space_group": "Cc", "property": "band gap", "method": {"name": "HSE06, without phonons or spin–orbit coupling, but for the values that name the coupling", "program": "dft", "known_error": ""}, "notes": ["The change that spin–orbit coupling makes to the gap is from HSE06 made self-consistent with it.", "Coordinates of k are in the reciprocal axes of the conventional cell."], "values": {"band_gap_eV": 3.69, "gap_type": "indirect", "valence_top_at": "Γ", "conduction_bottom_at": "zone-boundary point k = (0, 1, 0)", "least_direct_gap_eV": 3.73, "least_direct_gap_at": "Γ", "band_gap_with_spin_orbit_eV": 3.68, "least_direct_gap_with_spin_orbit_eV": 3.72}, "structure": {"cell": {"a": 9.991, "b": 18.392, "c": 8.828, "beta": 99.62}, "sites": [["N", "4a", -0.0019, 0.1558, 0.0059], ["N", "4a", 0.0287, 0.1797, 0.2475], ["H", "4a", 0.0192, 0.2039, 0.7984], ["H", "4a", 0.0688, 0.253, 0.4311], ["H", "4a", 0.0492, 0.1609, 0.4828], ["H", "4a", 0.0757, 0.4835, 0.0318], ["H", "4a", 0.1372, 0.0458, 0.5227], ["H", "4a", 0.1331, 0.3565, 0.9662], ["H", "4a", 0.1995, 0.1884, 0.4151], ["H", "4a", 0.2161, 0.7932, 0.2164], ["H", "4a", 0.2224, 0.4508, 0.7362], ["H", "4a", 0.2789, 0.3463, 0.4662], ["H", "4a", 0.3193, 0.3168, 0.7769], ["H", "4a", 0.335, 0.0415, 0.4043], ["H", "4a", 0.338, 0.2977, 0.1127], ["H", "4a", 0.3996, 0.4499, 0.9524], ["H", "4a", 0.4365, 0.1528, 0.6802], ["H", "4a", 0.4959, 0.0282, 0.7778], ["Au", "4a", 0.2962, 0.1616, 0.1447], ["C", "4a", 0.0183, 0.1484, 0.8434], ["C", "4a", 0.0892, 0.0048, 0.4429], ["C", "4a", 0.0966, 0.1666, 0.1297], ["C", "4a", 0.0904, 0.1968, 0.4038], ["C", "4a", 0.1505, 0.1129, 0.8262], ["C", "4a", 0.1661, 0.4571, 0.0923], ["C", "4a", 0.182, 0.0415, 0.8776], ["C", "4a", 0.1983, 0.3862, 0.0559], ["C", "4a", 0.2425, 0.1519, 0.755], ["C", "4a", 0.2492, 0.4944, 0.2079], ["C", "4a", 0.3094, 0.0131, 0.8624], ["C", "4a", 0.3144, 0.3539, 0.1365], ["C", "4a", 0.3658, 0.1218, 0.7355], ["C", "4a", 0.3686, 0.4632, 0.2879], ["C", "4a", 0.371, 0.3381, 0.5467], ["C", "4a", 0.3995, 0.0521, 0.7909], ["C", "4a", 0.3907, 0.3235, 0.6991], ["C", "4a", 0.3994, 0.3911, 0.252], ["C", "4a", 0.453, 0.4929, 0.9029], ["Cl", "4a", 0.0293, 0.3435, 0.6664]], "relaxed_in": "r²SCAN+rVV10", "starting_structure": "a measured one from the Crystallography Open Database"}, "ground_state": {"method": "r²SCAN+rVV10", "program": "dft", "energy_above_hull_meV_per_atom": 210, "band_gap_eV": 3.02, "band_gap_with_spin_orbit_eV": 3.0, "magnetic_order": "none"}, "run_times": {"this_property": ["HSE06 single point with band energies, 2 runs (78 atoms, bands at 2 k-points): 37 s (6 k-points) and 53 s (8 k-points) on 32 vCPUs (Intel Xeon).", "HSE06+SOC single point with band energies (78 atoms, 6 k-points, bands at 2 k-points): 4.8 min on 32 vCPUs (Intel Xeon).", "Together these used 3.3 vCPU-hours."]}}